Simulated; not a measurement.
{"formula": "ThOBr", "space_group": "R-3m", "property": "electric field gradients and quadrupole couplings", "method": {"name": "r²SCAN+rVV10", "program": "dft", "known_error": "In our tests on 74 crystals, 83 quadrupole couplings of various elements lay typically 10% from the measured ones, and within 25% four times in five, though small ones can be far off."}, "notes": ["The gradients are for atoms at rest. Vzz is the tensor's principal value of largest size. A coupling is the size of eQVzz/h, for the isotope's tabulated quadrupole moment Q (Stone, IAEA, INDC(NDS)-0833, 2021).", "Spin–orbit coupling is left out, which can move the gradients at and beside Th. In our tests it moved some heavy elements' by next to nothing, and Bi's in Bi₂Se₃ by over half.", "We haven't compared a gradient at Th with measurement, so the known error doesn't cover it."], "caution": "The crystal's structure or ground state is in some doubt; see the notes after the results.", "structure": {"cell": {"a": 4.048, "c": 29.998}, "sites": [["Th", "6c", 0, 0, 0.213], ["O", "6c", 0, 0, 0.1346], ["Br", "6c", 0, 0, 0.3852]], "relaxed_in": "r²SCAN+rVV10", "starting_structure": "a calculated one from the Alexandria database"}, "values": {"sites": {"Th": {"Vzz_1e21_V_per_m2": 18.5, "asymmetry": 0.0, "isotope": "229Th", "quadrupole_coupling_size_MHz": 1392, "highest_NQR_line_MHz": 417}, "O": {"Vzz_1e21_V_per_m2": 0.87, "asymmetry": 0.0, "isotope": "17O", "quadrupole_coupling_size_MHz": 0.541, "highest_NQR_line_MHz": 0.162}, "Br": {"Vzz_1e21_V_per_m2": 1.64, "asymmetry": 0.0, "Vzz_axis": "along c", "isotope": "79Br", "quadrupole_coupling_size_MHz": 12.2, "highest_NQR_line_MHz": 6.11}}}, "ground_state": {"method": "r²SCAN+rVV10", "program": "dft", "energy_above_hull_meV_per_atom": 6, "magnetic_order": "none"}, "notes_on_the_results": {"notes": ["By Löwdin's projections, Br's p orbital along the axis of Vzz holds 1.76 electrons, and the two across it 1.78 each on average. These counts move charge from anions to cations, so they compare only between sites with like neighbours, and to about 0.03 electron. In our tests an imbalance of under 0.2 electron followed the gradient poorly.", "The remaining notes are on the crystal's structure and ground state.", "Learned potentials relaxed some other structures of this formula and put them higher, and DFT didn't calculate them, so one may still be lower.", "At its size, the gap in r²SCAN+rVV10 is typically 20 to 40% too narrow, by our tests, and can be under half the real one."]}, "run_times": {"this_property": ["r²SCAN+rVV10 single point with electric field gradients (6 atoms, 338 k-points): 15 s on 4 vCPUs (Intel Xeon).", "r²SCAN+rVV10 single point (6 atoms, 338 k-points): 14 s on 4 vCPUs (Intel Xeon).", "Together these used 1.9 vCPU-minutes."]}}